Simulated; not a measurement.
{"formula": "KHgI3·H2O", "space_group": "Pna2_1", "property": "effective masses", "method": {"name": "r²SCAN+rVV10 without spin–orbit coupling or phonons, as the bare bands' conductivity masses, averaged over each edge's carriers at 300 K", "program": "The DFT code and BoltzTraP2 26.3.1", "known_error": "In our tests against HSE06 with spin–orbit coupling, r²SCAN's mean masses were 8% off for the electrons of 12 semiconductors and 13% off for the holes of nine, which were mostly too light."}, "notes": ["A carrier's mass is the harmonic mean over directions.", "The distance to the next band is the least at one k-point, among the states within 0.1 eV of the edge.", "Spin–orbit coupling on its heavy atoms can change the masses markedly.", "The remaining notes are on the crystal's structure and ground state.", "The gap in r²SCAN+rVV10 is typically 20 to 30% too narrow, by our tests.", "With spin–orbit coupling a gap in r²SCAN+rVV10 is usually too narrow, so it needn't be nearer the real one than the gap without."], "caution": "The crystal's structure or ground state is in some doubt; see the notes after the results.", "values": {"electron_mass_mₑ": 0.34, "electron_masses_by_direction_mₑ": {"along a": 0.32, "along c": 0.34, "along b": 0.37}, "electron_density_of_states_mass_mₑ": 0.33, "effective_density_of_conduction_states_at_300_K_per_cm3": 4.7e+18, "conduction_bottom_at": "Γ", "distance_to_the_next_conduction_band_eV": 0.13, "hole_mass_mₑ": 1.1, "hole_masses_by_direction_mₑ": {"along c": 0.68, "along a": 1.6, "along b": 1.6}, "hole_density_of_states_mass_mₑ": 1.2, "effective_density_of_valence_states_at_300_K_per_cm3": 3.2e+19, "valence_top_at": "Γ", "distance_to_the_next_valence_band_eV": 0.03}, "structure": {"cell": {"a": 8.589, "b": 9.114, "c": 11.512}, "sites": [["K", "4a", 0.0432, 0.1683, 0], ["Hg", "4a", 0.2409, 0.693, 0.1508], ["O", "4a", 0.1488, 0.5906, 0.5142], ["H", "4a", 0.1334, 0.5498, 0.5913], ["H", "4a", 0.1179, 0.5118, 0.4625], ["I", "4a", 0.0044, 0.7763, 0.9886], ["I", "4a", 0.2284, 0.4256, 0.8044], ["I", "4a", 0.2389, 0.4031, 0.2121]], "relaxed_in": "r²SCAN+rVV10", "starting_structure": "a calculated one from the Materials Project"}, "ground_state": {"method": "r²SCAN+rVV10", "program": "dft", "energy_above_hull_meV_per_atom": 0, "magnetic_order": "none"}, "notes_on_the_results": {"notes": ["The remaining notes are on the crystal's structure and ground state.", "The ground state's band edges weren't searched for again with spin–orbit coupling, so its gap with that may be too wide."]}, "run_times": {"this_property": ["r²SCAN+rVV10 single point with band energies, 6 runs (32 atoms, 18 k-points): from 31 s (bands at 20 k-points) to 4.7 min (bands at 252 k-points) on 16 vCPUs (AMD EPYC), summing to 17 min.", "BoltzTraP2, band interpolation and Boltzmann transport (32 atoms, 10 bands, 442 irreducible k-points): 8 s on 4 vCPUs (AMD EPYC).", "Together these used 4.5 vCPU-hours."]}}